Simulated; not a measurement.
{"film": "amorphous In–Ga oxide (In:Ga = 1:2)", "defect": "one added H", "method": "Plane-wave PAW DFT in VASP 6.6.1, with the potentials In_d, Ga_d_GW, Zn, O and H, at 450 eV, in a periodic amorphous cell of about 72 metal atoms, made self-consistent at the one k-point (¼, ¼, ¼). Each run begins with a rough one in PBEsol, which in a charged cell gives a BRMIX warning, as it starts from neutral atoms. Every run is a single point at a structure that r²SCAN relaxed in our DFT code, in a cell that a learned potential had quenched. A defect's structure is a minimum from a search about one site. It needn't be the lowest there, nor its charge the stable one. The cell has one defect for about 100 O, and a uniform background cancels any charge. Its O are matched to the perfect film's by the least movement, which also names any vacant site, and a distance from the defect is from the nearest of that site and its H. r²SCAN and LAK are meta-GGAs, and HSE06 is a screened hybrid. A quadrupole coupling, as NMR sees it, is C_Q = eQV_zz/h, where V_zz is the largest principal value in size of the electric field gradient at the nucleus, with the atoms at rest and no spin. η is that tensor's asymmetry, from 0 to 1, and near 1 the sign of C_Q means little. Q is 2.85783 for ²H, −25.58 for ¹⁷O, 772 for ¹¹⁵In, 107 for ⁷¹Ga and 122 for ⁶⁷Zn, in mb (Pyykkö, Mol. Phys. 116, 1328, 2018), the last good to 8%. The cores are frozen, so their polarisation is left out. The atoms described are any H, any hydroxyl's O, the nearest metal to any H on metal and, where electrons are trapped, the nearby metal or pair of metals whose spheres gain most s electrons in r²SCAN. Beside an H, those must also match the metals that hold the electrons in our DFT code. If that leaves no O or no metal, the most changed one is added, which is that within 4 Å whose 1s level the defect moves most, up or down. In, Ga and Zn count as bonded to O within 2.65, 2.35 and 2.5 Å, and to H within 2.45, 2.2 and 2.25, and H to O within 1.3.", "film's_making": "The film is modelled by 8 cubic, periodic and stoichiometric cells of 180 atoms, with no surface and no hydrogen of their own. A learned potential cooled each from a melt, at 10 K/ps from 1,900 to 700 K, at no pressure. r²SCAN relaxed the cells to zero pressure, though a cube keeps a shear stress of about 1 GPa, and aged them: it put a vacancy (neutral, and +2) or a proton at each O, or a hydride beside each metal atom, relaxed, undid that and relaxed again, and kept any form that was over 0.04 eV lower with no O–O or metal–metal bond. A wider search can still find lower ones. A sputtered or ALD film isn't made so, and its structure may differ.", "known_errors": "Against PySCF's r²SCAN with all electrons in 11 small molecules, the gradients at In, Ga and Zn were on average 10 to 12% too small with the usual potentials, and 2 to 4% with semicore ones, which free the next s and p shells. With either they were about 4% too small at O, and 3% too large at H. In four cells of amorphous InGaZnO₄, semicore potentials raised In's by 10%, Ga's by 9% and Zn's by 4%. No value here is corrected for that. In five defects' cells with the usual potentials, a cutoff of 600 eV or four k-points moved an element's in r²SCAN by under 1% on average. No larger cell was tried, and no second code has repeated a film.", "lab_check": "Against seven measured couplings of Zn, Ga and O in crystalline oxides and hydroxides, r²SCAN's median miss was 20%, which misses our bar of 15%, LAK's 20% and HSE06's 18%. r²SCAN's were 20 to 26% too small at three Ga, 43% at the one Zn, and up to 17% too large at three O. With semicore potentials, which we tried afterwards, its median miss was 18%. We found none at In or H, or in a film.", "series": "Quadrupole couplings: added H atoms in amorphous In–Ga oxide (In:Ga = 1:2)", "cell": {"name": "cell 4, site 116", "atoms_with_no_defect": "In24 Ga48 O108", "side_Å": 13.1, "film's_density_g/cm³": 5.82}, "charge": "+1", "hydrogen_is": "a hydroxyl", "atoms_within_4_Å_of_the_defect_or_described_below,_by_their_numbers_in_this_cell,_xyz_in_Å": "H 180: 0.00 0.00 0.00; O 168: 0.22 -0.77 0.55; Ga 24: 1.77 -1.44 -0.40; O 148: -2.05 1.09 1.04; O 116: 1.38 -0.55 -2.16; In 12: -0.52 0.31 2.58; O 123: 0.55 1.99 1.91; O 163: -0.71 2.82 -0.71; Ga 45: -2.97 -0.51 0.73; O 137: 3.11 -0.10 -0.25; In 3: -0.84 -3.17 -0.37; Ga 69: 2.62 0.78 -1.88; O 101: -3.13 0.26 -1.10; Ga 71: -2.52 2.14 -0.69; O 102: -1.31 -2.24 -2.17; O 176: 2.11 2.42 -1.30; O 79: 1.18 -3.08 -1.07; Ga 49: -0.16 3.37 0.96; O 74: -2.62 -2.35 0.49; O 126: -2.31 -0.86 2.69; O 127: -0.35 -3.30 1.72; O 132: 0.58 -1.25 3.68; O 113: 2.81 -2.63 0.83", "nuclei": [{"nucleus": "²H of atom 180", "is": "a hydroxyl's H", "neighbours_(and_how_many_O_each_metal_has)": "nearest O at 0.971 and 2.54 Å; its O has Ga at 1.93 Å (5 O), In at 2.41 Å (7 O)", "C_Q_MHz": {"r²SCAN": 0.288, "LAK": 0.288, "HSE06": 0.29}, "η": {"r²SCAN": 0.07, "LAK": 0.08, "HSE06": 0.07}}, {"nucleus": "¹⁷O of atom 168", "is": "a hydroxyl's O", "neighbours_(and_how_many_O_each_metal_has)": "Ga at 1.93 Å (5 O), In at 2.41 Å (7 O); H at 0.971 Å", "from_the_defect_Å": 0.97, "in_the_perfect_film": "Ga at 1.84 Å (5 O), In at 2.16 Å (6 O), In at 2.30 Å (6 O)", "moved_from_there_Å": 0.68, "in_the_perfect_film_in_r²SCAN": {"C_Q_MHz": -3.95, "η": 0.84}, "C_Q_MHz": {"r²SCAN": -6.33, "LAK": -6.57, "HSE06": 6.35}, "η": {"r²SCAN": 0.96, "LAK": 0.86, "HSE06": 0.99}}, {"nucleus": "⁷¹Ga of atom 24", "is": "the most changed metal within 4 Å", "neighbours": "O at 1.87, 1.90, 1.93, 2.01 and 2.01 Å; nearest metal Ga at 2.80 Å", "from_the_defect_Å": 2.31, "in_the_perfect_film": "O at 1.84, 1.89, 1.91, 1.99 and 2.10 Å; nearest metal Ga at 2.78 Å", "moved_from_there_Å": 0.06, "in_the_perfect_film_in_r²SCAN": {"C_Q_MHz": 16.9, "η": 0.64}, "C_Q_MHz": {"r²SCAN": -20.2, "LAK": -20.6, "HSE06": -20.8}, "η": {"r²SCAN": 0.62, "LAK": 0.61, "HSE06": 0.61}}], "other_atoms_within_4_Å": {"columns": "the atom (and its neighbours), its distance from the defect in Å, C_Q in MHz in the perfect film in r²SCAN, the same here in r²SCAN, LAK and HSE06, and η here in r²SCAN", "rows": ["O 148 (In2Ga2) 2.54 -1.76 -1.64 -1.57 -1.68 0.24", "O 116 (InGa2) 2.62 4.87 4.70 4.29 4.94 0.51", "In 12 (7 O, was 6 O) 2.65 -154 239 238 251 0.73", "O 123 (InGa2) 2.81 5.83 5.68 5.29 5.91 0.43", "O 163 (Ga3) 2.99 5.77 5.65 5.21 5.89 0.55", "Ga 45 (5 O) 3.10 -24.1 -21.6 -21.8 -22.4 0.41", "O 137 (InGa2, was In2Ga2) 3.12 3.10 3.24 3.00 3.38 0.12", "In 3 (5 O) 3.30 301 238 237 249 0.56", "Ga 69 (4 O) 3.32 18.7 19.5 19.6 20.3 0.69", "O 101 (In2Ga2) 3.32 1.70 1.52 1.40 1.62 0.60", "Ga 71 (5 O) 3.37 14.6 14.7 14.8 15.3 0.88", "O 102 (In3) 3.39 4.27 4.44 4.11 4.69 0.22", "O 176 (Ga3) 3.46 5.34 5.29 4.96 5.46 0.54", "O 79 (In3Ga) 3.47 -2.94 3.21 3.06 3.32 0.86", "Ga 49 (4 O) 3.51 -12.2 -11.3 -11.3 -11.8 0.29", "O 74 (In3Ga) 3.55 2.99 -2.83 -2.78 -2.84 0.69", "O 126 (In2Ga2) 3.65 -1.64 -1.44 -1.42 -1.45 0.65", "O 127 (In3Ga) 3.74 -1.60 1.95 1.89 2.00 0.11", "O 132 (In2Ga) 3.93 3.55 4.78 4.38 5.04 0.45", "O 113 (In3Ga) 3.94 3.65 3.58 3.43 3.70 0.23"]}, "run_times": ["r²SCAN ground state, with core levels and field gradients, in VASP, 2 runs (180 to 181 atoms): 530 to 738 s each on 16 vCPUs (AMD EPYC).", "LAK ground state, with core levels and field gradients, in VASP (181 atoms): 1,169 s on 16 vCPUs (AMD EPYC).", "HSE06 ground state, with core levels and field gradients, in VASP (181 atoms): 3,024 s on 16 vCPUs (Intel Xeon)."]}